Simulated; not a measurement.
{"formula": "CaCrO(AsO4)", "space_group": "C2/c", "property": "altermagnetism and spin splitting", "method": {"name": "r²SCAN+U (U = 1 eV on Cr)", "program": "dft", "known_error": "Its classing of a given order agreed with a second analysis for all 137 antiferromagnets in our tests, so it is as sure as the calculated order and structure."}, "notes": ["The remaining notes are on the crystal's structure and ground state.", "In our tests on oxides, the gap in r²SCAN with a U missed measured ones by 0.5 eV on average, and was about as often too wide as too narrow.", "r²SCAN+U can choose the wrong magnetic order, or give one to a crystal that really has none."], "values": {"is_altermagnet": false, "largest_spin_moment_within_a_sphere_μB": 2.29, "best_other_order_less_best_altermagnet_meV_per_magnetic_atom": -1.9}, "structure": {"cell": {"a": 6.677, "b": 8.818, "c": 7.062, "beta": 113.59}, "sites": [["Ca", "4e", 0, 0.3224, 0.25], ["Cr", "4a", 0, 0, 0], ["As", "4e", 0, 0.681, 0.25], ["O", "4e", 0, 0.075, 0.25], ["O", "8f", 0.1094, 0.2115, 0.6162], ["O", "8f", 0.181, 0.4362, 0.9255]], "relaxed_in": "r²SCAN+U (U = 1 eV on Cr)", "starting_structure": "a calculated one from the Alexandria database"}, "ground_state": {"method": "r²SCAN+U", "program": "dft", "energy_above_hull_meV_per_atom": 45, "magnetic_order": "antiferromagnetic"}, "notes_on_the_results": {"notes": ["In the calculated order, spins are opposed in all of the Cr–Cr pairs at 3.53 Å. The real crystal's pattern can be another.", "It isn't an altermagnet, since a translation takes one spin's atoms to the other's, which makes the two spins' bands the same at every k-point. Of the orders that were searched, the best altermagnet lies 1.9 meV per Cr higher. That compares the best order of each sort on the structure and k-points of the search's rougher runs, and so leaves out what each gains by relaxing."]}}